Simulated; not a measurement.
{"formula": "Ba2Np3S8", "space_group": "C2/m", "property": "magnetic ground state among collinear orders", "method": {"name": "r²SCAN+rVV10", "program": "dft", "known_error": "On compounds of Ce, Yb and the actinides in our tests, it told rightly whether a magnet has a net moment or is an antiferromagnet in 29 of 41, and gave moments to 30 of 43 that have no magnetic order."}, "notes": ["The moments are spins alone, and a site's is that within a sphere whose radius is about 0.4 of its atom's shortest bond.", "A label such as Np1 counts that element's sites, in the structure's order.", "A partly filled 5f shell has several states in r²SCAN, and a calculation can end in one that is up to 0.1 eV per atom above the lowest, with another gap and another ranking of the magnetic orders.", "The moments on neptunium are the spins alone, without the orbital moment, which opposes the spin and is usually as large or larger. The real moments on neptunium, and their order, may be quite different, or they may vanish.", "r²SCAN puts the filled 5f levels of neptunium too high and the empty ones too low, so the real gap may be much wider than r²SCAN's."], "caution": "Some of these results are doubtful; see the notes after them.", "structure": {"cell": {"a": 14.728, "b": 8.197, "c": 6.961, "beta": 109.69}, "sites": [["Ba", "4i", 0.2753, 0, 0.8374], ["Np", "2a", 0, 0, 0], ["Np", "4h", 0, 0.257, 0.5], ["S", "4i", 0.1022, 0, 0.4075], ["S", "4i", 0.386, 0, 0.5259], ["S", "8j", 0.1073, 0.2219, 0.8955]], "relaxed_in": "r²SCAN+rVV10", "starting_structure": "a calculated one from the Alexandria database"}, "values": {"magnetic_order": "ferromagnetic", "kind_of_order_is_decided_in_this_method": false, "net_moment_μB_per_formula_unit": 9.0, "magnetisation_T": 0.27, "site_moments_μB": {"Np1": 2.93, "Np2": 2.93, "S1": -0.07, "S2": -0.07, "S3": -0.06}, "list_of_orders": [{"order": "spins opposed in half of the Np2–Np2 pairs at 3.98 Å, 1/4 of the Np1–Np2 pairs at 4.07 Å and 1/4 at 7.28 Å", "energy_meV_per_magnetic_atom": -27}, {"order": "parallel spins", "energy_meV_per_magnetic_atom": 0}, {"order": "spins opposed in none of the Np2–Np2 pairs at 3.98 Å, none of the Np1–Np2 pairs at 4.07 Å and all at 7.28 Å", "energy_meV_per_magnetic_atom": 0.1}, {"order": "spins opposed in all of the Np2–Np2 pairs at 3.98 Å, none of the Np1–Np2 pairs at 4.07 Å and half at 7.28 Å", "energy_meV_per_magnetic_atom": 8.2}]}, "ground_state": {"method": "r²SCAN+rVV10", "program": "dft", "energy_above_hull_meV_per_atom": 79}, "notes_on_the_results": {"notes": ["By their coarse meshes of k-points, the list's energies can be several meV off.", "The magnetic order is undecided, since the lowest states are too close to rank with confidence. One of them has opposed spins and no net moment, and the values are for another.", "This is the lowest state found from 16 collinear starts. The list's distances and energies, per Np, are from rougher runs with fewer k-points, on the structure relaxed from parallel spins. With the full k-points, and relaxed only where that promised a gain, the best other state (spins opposed in none of the Np2–Np2 pairs at 3.98 Å, none of Np1–Np2 at 4.07 Å and all at 7.28 Å) lies 0.1 meV per Np higher. The list leaves out further states, from +11.7 up.", "The rougher runs and the final ones disagree by far more than their k-points explain, so they probably reached different fillings of the orbitals. So the differences from parallel spins in the list aren't couplings of the spins, and the order is in doubt.", "Its bands and formation energy have no values with spin–orbit coupling, since the further runs for that didn't find the crystal's gap again, even without the coupling.", "The sizes of their spin moments in μB with the coupling, and in brackets without it, are: Np 2.76 (2.99), net 8.60 (9.00) per formula unit."]}}